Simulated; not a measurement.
{"formula": "Sr3Ce2UAs6", "space_group": "C2/m", "property": "relaxed structure and formation energy", "method": {"name": "r²SCAN+rVV10", "program": "dft", "known_error": "On compounds of Pa to Cm in our tests, with or without rVV10, it missed over 50 measured formation enthalpies by 0.07 to 0.08 eV per atom and 147 volumes by 2.2% on average. Its competing phases and elements may have used any of our builds. Put on one zero, their energies agreed within 0.13 meV per atom in nine of ten, but about one magnetic run in fifty ended in another state."}, "notes": ["A learned potential took the relaxation's first steps, and DFT finished it. No distortion of lower symmetry was looked for, except any that an order of spins or orbitals brings, so the crystal may be unstable against one.", "The values with spin–orbit coupling rest on a further run, with no atom moved and the spins started along c. All the others leave it out. With Pa to Cm we haven't tested the coupling's effect on the formation energy against measurement, and it can differ much between functionals and between programs.", "The hull is built from a list of measured and predicted phases of these elements, in the same method. Most of those were relaxed by a learned potential and then loosely by DFT, which in a few left the potential's cell as it was.", "In our tests the cohesive energies of Th to Cm missed by up to 1 eV per atom.", "The states at the Fermi level are averaged over about 0.1 eV.", "A label such as Sr1 counts that element's sites, in the structure's order.", "Our list of phases has no other structure of this formula, so none was compared.", "r²SCAN leaves the 4f electron of trivalent Ce at the Fermi level, which can make an insulator a metal. A partly filled 4f shell has several states in r²SCAN, and a calculation can end in one that is up to 0.1 eV per atom above the lowest.", "A partly filled 5f shell has several states in r²SCAN, and a calculation can end in one that is up to 0.1 eV per atom above the lowest, with another gap and another ranking of the magnetic orders. In our tests, r²SCAN's volumes for metals with moments on uranium ran from 4% too small to 7% too large.", "The moments on uranium are the spins alone, without the orbital moment, which opposes the spin and is usually as large or larger. The real moments on uranium, and their order, may be quite different, and in many such metals they vanish.", "Uranium has no stable isotope, so this crystal is radioactive.", "r²SCAN+rVV10 can give a metal moments that are too large, or that the real one lacks, and can choose the wrong order.", "The moment on Ce is the spin alone, without the orbital moment, which opposes the spin and is usually larger."], "caution": "Some of these results are doubtful; see the notes after them.", "structure": {"cell": {"a": 7.445, "b": 12.894, "c": 7.503, "beta": 109.33}, "sites": [["Sr", "2a", 0, 0, 0], ["Sr", "4g", 0, 0.3311, 0], ["Ce", "4h", 0, 0.1663, 0.5], ["U", "2d", 0, 0.5, 0.5], ["As", "4i", 0.2528, 0, 0.7199], ["As", "8j", 0.2341, 0.3393, 0.7206]], "relaxed_in": "r²SCAN+rVV10", "before_relaxation": {"source": "a calculated one from the Alexandria database", "space_group": "C2/m", "cell": {"a": 7.478, "b": 12.951, "c": 7.539, "beta": 109.33}, "sites": [["Sr", "2a", 0, 0, 0], ["Sr", "4g", 0, 0.3314, 0], ["Ce", "4h", 0, 0.1663, 0.5], ["U", "2d", 0, 0.5, 0.5], ["As", "4i", 0.2509, 0, 0.7179], ["As", "8j", 0.2339, 0.3387, 0.7184]]}}, "values": {"formation_energy_eV_per_atom": -1.453, "energy_above_hull_meV_per_atom": 0, "cohesive_energy_eV_per_atom": 4.69, "band_gap_eV": 0.0, "states_at_fermi_level_per_eV_per_atom": 0.9, "unenhanced_sommerfeld_coefficient_mJ_per_K2_per_mol_of_atoms": 2.13, "density_g_per_cm3": 6.01, "volume_Å3_per_atom": 28.32, "magnetic_order": "antiferromagnetic", "kind_of_order_is_decided_in_this_method": true, "net_moment_μB_per_formula_unit": 0.0, "formation_energy_with_spin_orbit_eV_per_atom": -1.463, "band_gap_with_spin_orbit_eV": 0.0, "states_at_fermi_level_with_spin_orbit_per_eV_per_atom": 0.9, "dimensions_of_bonding": 3, "is_polar": false, "nearest_neighbours_Å": {"U–As": 2.85, "Ce–As": 2.97, "Sr–As": 3.14}, "neighbours": {"Sr1": "6 As (4 at 3.14 and 2 at 3.25 Å) [SrAs₆ octahedron, angles 83 to 97°]", "Sr2": "6 As (2 at 3.14, 2 at 3.16 and 2 at 3.22 Å) [SrAs₆ octahedron, angles 82 to 96°]", "Ce": "6 As at 2.97 Å [CeAs₆ octahedron, angles 83 to 95°]", "U": "6 As (2 at 2.85 and 4 at 2.86 Å) [UAs₆ octahedron, angles 87 to 93°]", "As1": "1 U at 2.85 Å, 2 Ce at 2.97 Å and 3 Sr (2 at 3.16 and 1 at 3.25 Å)", "As2": "1 U at 2.86 Å, 2 Ce at 2.97 Å and 3 Sr (2 at 3.14 and 1 at 3.22 Å)"}, "lowest_mixture_of_other_formulas": [{"formula": "Sr2UAs3", "space_group": "Fddd", "share_of_atoms": 0.5, "formation_energy_eV_per_atom": -1.309, "structure_is_from": "Alexandria"}, {"formula": "SrCeAs2", "space_group": "R-3m", "share_of_atoms": 0.25, "formation_energy_eV_per_atom": -1.516, "structure_is_from": "Alexandria"}, {"formula": "SrCe5As6", "space_group": "C2/m", "share_of_atoms": 0.25, "formation_energy_eV_per_atom": -1.655, "structure_is_from": "Alexandria"}], "energy_above_that_mixture_meV_per_atom": -5}, "notes_on_the_results": {"notes": ["One compound that might be among its lowest competing phases, Ce₅UAs₆ (from Alexandria, space group C2/m, with 12 atoms in its primitive cell), went uncalculated, so the energy above the hull may be too low.", "Through its 6 As, each Sr shares edges with 6 Sr, 4 Ce and 2 U, and corners with 4 Ce and 2 U. Through its 6 As, Ce shares edges with 6 Sr, 3 Ce and 3 U, and corners with 6 Sr. Through its 6 As, U shares edges with 6 Sr and 6 Ce, and corners with 6 Sr.", "The formation energy is relative to fcc Sr (ferromagnetic in r²SCAN+rVV10, unlike the real metal; the moments lower that metal by about 8 meV per Sr atom), fcc Ce, α-U and grey As.", "Any gap is under 0.05 eV. Its Fermi level lies less than 0.1 eV above a gap of about 0.5 eV, with 2 electrons between them for every 24 atoms, and less than 0.1 eV below a gap of about 0.4 eV, with 2 holes between them for every 24 atoms. DFT can miss strong correlation in the 5f bands of uranium, so the real states at the Fermi level may be quite different."]}, "run_times": {"relaxation_and_ground_state": ["The learned potential PET-OMat, first guess at the structure, which DFT may not use (12 atoms): 9 s on 4 vCPUs (AMD EPYC).", "r²SCAN+rVV10 single point (12 atoms, 3×3×3 k-mesh, spin-polarised): 35 s on 4 vCPUs (Intel Xeon).", "r²SCAN+rVV10 single point, 20 runs: from 7 s (12 atoms, 135 k-points, light settings) to 93 s (24 atoms, 144 k-points, spin-polarised) on 16 vCPUs, summing to 17 min.", "r²SCAN+rVV10 relaxation (12 atoms, 5×5×5 k-mesh, spin-polarised, 4 steps): 1.8 min on 16 vCPUs (AMD EPYC).", "r²SCAN+rVV10 single point with band energies (24 atoms, 144 k-points, bands at 119 k-points, spin-polarised): 4.1 min on 16 vCPUs (Intel Xeon).", "r²SCAN+rVV10 single point with density of states (24 atoms, 30 k-points, 240-point k-mesh for the density of states, spin-polarised): 3.5 min on 16 vCPUs (Intel Xeon).", "r²SCAN+rVV10+SOC single point with density of states (24 atoms, 30 k-points, 240-point k-mesh for the density of states): 60 min on 16 vCPUs (Intel Xeon).", "Together these used 23 vCPU-hours."]}}